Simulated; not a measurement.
{"formula": "Y3Pd2Ag", "space_group": "Cmmm", "property": "relaxed structure and formation energy", "method": {"name": "r²SCAN", "program": "dft", "known_error": "On alloys and other crystals with few anions or none in our tests, it missed measured formation enthalpies by 0.05 eV per atom and volumes by 1.5% on average. Its competing phases and elements may have used any of our builds. Put on one zero, their energies agreed within 0.13 meV per atom in nine of ten, but about one magnetic run in fifty ended in another state."}, "notes": ["A learned potential took the relaxation's first steps, and DFT finished it. No distortion of lower symmetry was looked for, except any that an order of spins or orbitals brings, so the crystal may be unstable against one.", "The hull is built from a list of measured and predicted phases of these elements, in the same method. Most of those were relaxed by a learned potential and then loosely by DFT, which in a few left the potential's cell as it was.", "In our tests the cohesive energies of 22 transition metals missed by 0.4 eV per atom on average, and a compound carries its elements' errors in proportion.", "The states at the Fermi level are averaged over about 0.1 eV.", "A label such as Y1 counts that element's sites, in the structure's order.", "The formation energy is relative to hcp Y (ferromagnetic in r²SCAN, unlike the real metal; the moments lower that metal by about 40 meV per Y atom), fcc Pd (ferromagnetic in r²SCAN, unlike the real metal; the moments lower that metal by about 10 meV per Pd atom) and fcc Ag.", "Our list of phases has no other structure of this formula, so none was compared."], "values": {"formation_energy_eV_per_atom": -0.691, "energy_above_hull_meV_per_atom": 30, "cohesive_energy_eV_per_atom": 4.6, "band_gap_eV": 0.0, "states_at_fermi_level_per_eV_per_atom": 0.67, "unenhanced_sommerfeld_coefficient_mJ_per_K2_per_mol_of_atoms": 1.58, "density_g_per_cm3": 7.33, "volume_Å3_per_atom": 22.18, "magnetic_order": "none", "dimensions_of_bonding": 3, "is_polar": false, "nearest_neighbours_Å": {"Y–Pd": 3.03, "Y–Ag": 3.07}, "neighbours": {"Y1": "4 Pd at 3.03 Å, 4 Ag at 3.07 Å and 6 Y (2 at 3.53 and 4 at 3.60 Å)", "Y2": "6 Pd (2 at 3.03 and 4 at 3.08 Å), 2 Ag at 3.12 Å and 6 Y (2 at 3.44, 2 at 3.53 and 2 at 3.60 Å)", "Pd": "8 Y (4 at 3.03 and 4 at 3.08 Å), 2 Ag at 3.52 Å and 4 Pd (2 at 3.53 and 2 at 3.60 Å)", "Ag": "8 Y (4 at 3.07 and 4 at 3.12 Å), 4 Pd at 3.52 Å and 2 Ag at 3.53 Å"}, "lowest_mixture_of_other_formulas": [{"formula": "YPd", "space_group": "Cmcm", "share_of_atoms": 0.667, "formation_energy_eV_per_atom": -0.921, "structure_is_from": "the Materials Project"}, {"formula": "YAg", "space_group": "Pm-3m", "share_of_atoms": 0.333, "formation_energy_eV_per_atom": -0.323, "structure_is_from": "the Materials Project"}], "energy_above_that_mixture_meV_per_atom": 30}, "structure": {"cell": {"a": 5.034, "b": 14.976, "c": 3.531}, "sites": [["Y", "2a", 0, 0, 0], ["Y", "4i", 0, 0.3283, 0], ["Pd", "4j", 0, 0.1642, 0.5], ["Ag", "2c", 0.5, 0, 0.5]], "relaxed_in": "r²SCAN", "before_relaxation": {"source": "a calculated one from the Alexandria database", "space_group": "Cmmm", "cell": {"a": 5.055, "b": 15.033, "c": 3.562}, "sites": [["Y", "2a", 0, 0, 0], ["Y", "4i", 0, 0.3283, 0], ["Pd", "4j", 0, 0.164, 0.5], ["Ag", "2c", 0.5, 0, 0.5]]}}, "notes_on_the_results": {"notes": ["No lower state came from starting with parallel or opposed spins."]}, "run_times": {"relaxation_and_ground_state": ["The learned potential PET-MAD, first guess at the structure, which DFT may not use (6 atoms): 12 s on 4 vCPUs (Intel Xeon).", "r²SCAN single point, 13 runs: from 6 s (6 atoms, 240 k-points, light settings) to 26 s (12 atoms, 128 k-points, spin-polarised, light settings) on 4 vCPUs, summing to 2.7 min.", "r²SCAN relaxation (6 atoms, 288 k-points, 4 steps): 16 s on 4 vCPUs (AMD EPYC).", "r²SCAN relaxation (6 atoms, 640 k-points, 4 steps): 11 s on 16 vCPUs (AMD EPYC).", "r²SCAN single point with band energies (6 atoms, 336 k-points, bands at 310 k-points): 7 s on 16 vCPUs (AMD EPYC).", "Together these used 18 vCPU-minutes."]}}